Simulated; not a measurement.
{"formula": "Co2SbAs", "space_group": "Pmma", "property": "magnetic ground state among collinear orders", "method": {"name": "r²SCAN", "program": "dft", "known_error": "On metals of V to Ni other than oxides and halides in our tests, it told rightly whether a magnet has a net moment or is an antiferromagnet in 82 of 96, made strong magnets' net moments 14% too large on average, and gave moments to 13 of 22 that have no magnetic order. Its competing phases and elements may have used any of our builds. Put on one zero, their energies agreed within 0.13 meV per atom in nine of ten, but about one magnetic run in fifty ended in another state."}, "notes": ["The moments are spins alone, and a site's is that within a sphere whose radius is about 0.4 of its atom's shortest bond.", "A label such as Co1 counts that element's sites, in the structure's order.", "The values with spin–orbit coupling rest on a further run, with no atom moved and the spins started along c. All the others leave it out.", "r²SCAN puts the magnetic metals Cr, Fe and Co too low in energy beside many of their compounds, so one that has been made can seem unstable, most of all where that element is among its competing phases.", "Plain r²SCAN's moments in the antiferromagnetic metals that we tested were about right where the measured ones are large, but 1 to 2 μB too high where those are about 2 μB or less. Plain r²SCAN also gives moments, small or large, to many metals that have no magnetic order."], "caution": "Some of these results are doubtful; see the notes after them.", "values": {"magnetic_order": "antiferromagnetic", "kind_of_order_is_decided_in_this_method": false, "net_moment_μB_per_formula_unit": 0.0, "site_moments_μB": {"Co1": [1.09, -1.09]}, "with_spin_orbit": {"sizes_of_spin_moments_μB": {"Co": {"from": 0.0, "to": 1.1}}}, "without_it_on_the_same_k_points": {"sizes_of_spin_moments_μB": {"Co": {"from": 0.0, "to": 1.1}}}, "list_of_orders": [{"order": "the ground state's order (spins opposed in all of the Co1–Co1 pairs at 2.54 Å and all at 6.44 Å)", "energy_meV_per_magnetic_atom": -36}, {"order": "spins opposed in all of the Co1–Co1 pairs at 2.54 Å, all of the Co2–Co2 pairs at 2.54 Å and none of the Co1–Co1 pairs at 6.44 Å (0.7 μB on Co)", "energy_meV_per_magnetic_atom": -28}, {"order": "spins opposed in all of the Co1–Co1 pairs at 2.54 Å, all of the Co2–Co2 pairs at 2.54 Å and none of the Co1–Co1 pairs at 6.44 Å", "energy_meV_per_magnetic_atom": -28}, {"order": "no moments", "energy_meV_per_magnetic_atom": 0}]}, "structure": {"cell": {"a": 5.076, "b": 3.748, "c": 6.452}, "sites": [["Co", "2a", 0, 0, 0], ["Co", "2d", 0, 0.5, 0.5], ["Sb", "2e", 0.25, 0, 0.3349], ["As", "2f", 0.25, 0.5, 0.8292]], "relaxed_in": "r²SCAN", "starting_structure": "a calculated one from the Open Quantum Materials Database"}, "ground_state": {"method": "r²SCAN", "program": "dft", "energy_above_hull_meV_per_atom": 126}, "notes_on_the_results": {"notes": ["By their coarse meshes of k-points, the list's energies can be several meV off.", "Another structure of this formula, one from OQMD in space group Pmmn, lies 61 meV per atom below the crystal.", "The magnetic order is undecided, since the lowest states are too close to rank with confidence. One of them has a net moment of 1.1 μB per formula unit, and the values are for another. Spins are opposed in all of the Co1–Co1 pairs at 2.54 Å.", "This is the lowest state found from 26 collinear starts. The list's distances and energies, per magnetic atom, are from rougher runs with fewer k-points, on the structure to which parallel spins first relaxed. With the two compared states relaxed and with the full k-points, this state lies 2.2 meV per magnetic atom below parallel spins. The list leaves out further states, from −8.4 up. The atoms that count as magnetic here are half of the Co.", "Parallel spins gain 45 meV per magnetic atom over the state without moments, to which they first led, when they are relaxed from the opposed order's symmetrised structure and larger moments. That shifts atoms by up to 0.08 Å, and the gain includes any tilts or other moves that come with it. The comparison of the orders is with that state."]}}